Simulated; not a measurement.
{"material": "amorphous Si₀.₇Sr₀.₃O₁.₂₄N₀.₃₁ on GaN", "family": "amorphous insulators on GaN and silicon carbide", "design": {"channel": "GaN", "host": "Si", "guest": "Sr", "share": 0.3, "nitrogen": 0.2}, "what": "one periodic stack of amorphous Si₀.₇Sr₀.₃O₁.₂₄N₀.₃₁ and GaN(0001), with two interfaces", "formula": "Ga120Sr14H18N136O65Si33", "method": "Quenched from the melt with the learned potential PET-MAD, and partly relaxed in r²SCAN with the channel's inner planes held. The barriers use this stack's line-up, HSE06 edges for the channel, and dielectric-dependent PBE0 edges for the vibrating glass. The channel is two mirrored halves, whose backs are capped with hydrogen and face each other across a gap.", "check_against_measurements": {"summary": "Barriers for holes were compared with 18 photoemission values from three groups, mostly of simple oxides on GaN. A change of insulator within one group's values was 0.63 eV off, against 1.03 eV for predicting no change, but among the metal oxides alone it was hardly better than predicting no change. Barriers for electrons failed the same check (1.6 eV off, no better than no change), and oxynitrides, the interface's own dipole and the other properties are unchecked.", "properties": {"barrier for holes": {"bar": "missed, with an error in a change of 0.63 eV, where 0.5 was allowed and predicting no change gives 1.03", "least_change_taken_as_resolved": "0.65 eV"}}, "failed": {"barrier for electrons": "an error in a change of 1.63 eV, against a bar of 0.50 and 1.60 for predicting no change"}}, "known_limit": "Against 12 measured cases on GaN and SiC, ten of this method's conduction edges were within about 0.8 eV, as often high as low. MgO's was about 3 eV too low, and that of an oxide of Al and Ti 1.5 eV too high. So a change in the barrier for electrons between insulators was no better than predicting none.", "caveats": ["By our own rule, a cell is partly crystallised if its cations' strongest Bragg peak is over half a perfect crystal's. Glassy ones have 0.15 to 0.4 of it, and some lie between.", "The hybrid's gaps of these glasses can miss those of real films by about 2 eV either way. Silica's is 9.9 eV against a measured 8.9 (Afanas'ev and Stesmans, 2000), and MgO's barriers on GaN are 2.3 eV for holes and 0.1 for electrons, against a measured 1.2 and 2.8 (Supardan and colleagues, 2019)."], "against_photoemission": "This very pair wasn't compared. In the check's SiO₂ on GaN, the barrier for holes is within 0.1 eV of the median of 2 series of measurements (whose values span 1.2 eV). Nitrogen moves the valence edge, and this design may miss by another amount.", "quench_ps": 13.8, "partly_crystallised": false, "strongest_bragg_peak_of_the_cations": 0.169, "barriers_ev": {"electrons": 2.331, "holes": 1.053}, "r2scan_gap_at_one_k_point_ev": 0.535, "largest_force_left_ev_angstrom": 0.102, "structure_from_learned_potential": {"lattice_angstrom": [[9.567, 5.524, 0.0], [-9.567, 5.524, 0.0], [0.0, 0.0, 48.245]], "sites_fractional": [["Ga", 0.0025, 0.5014, 0.5823], ["Ga", 0.1612, 0.8288, 0.58], ["Ga", 0.9959, 0.997, 0.5807], ["Ga", 0.1622, 0.3325, 0.5811], ["Ga", 0.3327, 0.6672, 0.5779], ["Ga", 0.3259, 0.1591, 0.5824], ["Ga", 0.4917, 0.5044, 0.583], ["Ga", 0.6652, 0.8288, 0.5845], ["Ga", 0.5015, 0.006, 0.5808], ["Ga", 0.6628, 0.3408, 0.5824], ["Ga", 0.8322, 0.6664, 0.5728], ["Ga", 0.8333, 0.1623, 0.5811], ["N", 0.1636, 0.6648, 0.5667], ["N", 0.3297, 0.9976, 0.5678], ["N", 0.1655, 0.166, 0.5688], ["N", 0.3273, 0.4969, 0.5669], ["N", 0.5031, 0.8382, 0.5691], ["N", 0.4902, 0.3314, 0.5698], ["N", 0.6636, 0.6634, 0.5678], ["N", 0.8296, 0.9957, 0.567], ["N", 0.6705, 0.1758, 0.569], ["N", 0.8354, 0.4996, 0.5682], ["N", 0.9983, 0.8332, 0.5659], ["N", 0.9967, 0.3341, 0.5685], ["Ga", 0.1657, 0.6661, 0.527], ["Ga", 0.3332, 0.0001, 0.5275], ["Ga", 0.167, 0.1669, 0.528], ["Ga", 0.3325, 0.4988, 0.5271], ["Ga", 0.5018, 0.835, 0.528], ["Ga", 0.4981, 0.3329, 0.5285], ["Ga", 0.664, 0.6669, 0.527], ["Ga", 0.8327, 0.9992, 0.5276], ["Ga", 0.668, 0.1682, 0.5281], ["Ga", 0.834, 0.4976, 0.5269], ["Ga", 0.0016, 0.8354, 0.526], ["Ga", 0.9996, 0.3333, 0.528], ["N", 0.0, 0.5, 0.5145], ["N", 0.1667, 0.8333, 0.5145], ["N", 0.0, 0.0, 0.5145], ["N", 0.1667, 0.3333, 0.5145], ["N", 0.3333, 0.6667, 0.5145], ["N", 0.3333, 0.1667, 0.5145], ["N", 0.5, 0.5, 0.5145], ["N", 0.6667, 0.8333, 0.5145], ["N", 0.5, 0.0, 0.5145], ["N", 0.6667, 0.3333, 0.5145], ["N", 0.8333, 0.6667, 0.5145], ["N", 0.8333, 0.1667, 0.5145], ["Ga", 0.0, 0.5, 0.4739], ["Ga", 0.1667, 0.8333, 0.4739], ["Ga", 0.0, 0.0, 0.4739], ["Ga", 0.1667, 0.3333, 0.4739], ["Ga", 0.3333, 0.6667, 0.4739], ["Ga", 0.3333, 0.1667, 0.4739], ["Ga", 0.5, 0.5, 0.4739], ["Ga", 0.6667, 0.8333, 0.4739], ["Ga", 0.5, 0.0, 0.4739], ["Ga", 0.6667, 0.3333, 0.4739], ["Ga", 0.8333, 0.6667, 0.4739], ["Ga", 0.8333, 0.1667, 0.4739], ["N", 0.1667, 0.6667, 0.4606], ["N", 0.3333, 1.0, 0.4606], ["N", 0.1667, 0.1667, 0.4606], ["N", 0.3333, 0.5, 0.4606], ["N", 0.5, 0.8333, 0.4606], ["N", 0.5, 0.3333, 0.4606], ["N", 0.6667, 0.6667, 0.4606], ["N", 0.8333, 1.0, 0.4606], ["N", 0.6667, 0.1667, 0.4606], ["N", 0.8333, 0.5, 0.4606], ["N", 0.0, 0.8333, 0.4606], ["N", 1.0, 0.3333, 0.4606], ["Ga", 0.1667, 0.6667, 0.4201], ["Ga", 0.3333, 1.0, 0.4201], ["Ga", 0.1667, 0.1667, 0.4201], ["Ga", 0.3333, 0.5, 0.4201], ["Ga", 0.5, 0.8333, 0.4201], ["Ga", 0.5, 0.3333, 0.4201], ["Ga", 0.6667, 0.6667, 0.4201], ["Ga", 0.8333, 1.0, 0.4201], ["Ga", 0.6667, 0.1667, 0.4201], ["Ga", 0.8333, 0.5, 0.4201], ["Ga", 0.0, 0.8333, 0.4201], ["Ga", 1.0, 0.3333, 0.4201], ["N", 0.0, 0.5, 0.4068], ["N", 0.1667, 0.8333, 0.4068], ["N", 0.0, 0.0, 0.4068], ["N", 0.1667, 0.3333, 0.4068], ["N", 0.3333, 0.6667, 0.4068], ["N", 0.3333, 0.1667, 0.4068], ["N", 0.5, 0.5, 0.4068], ["N", 0.6667, 0.8333, 0.4068], ["N", 0.5, 0.0, 0.4068], ["N", 0.6667, 0.3333, 0.4068], ["N", 0.8333, 0.6667, 0.4068], ["N", 0.8333, 0.1667, 0.4068], ["Ga", 0.0, 0.5, 0.3662], ["Ga", 0.1667, 0.8333, 0.3662], ["Ga", 0.0, 0.0, 0.3662], ["Ga", 0.1667, 0.3333, 0.3662], ["Ga", 0.3333, 0.6667, 0.3662], ["Ga", 0.3333, 0.1667, 0.3662], ["Ga", 0.5, 0.5, 0.3662], ["Ga", 0.6667, 0.8333, 0.3662], ["Ga", 0.5, 0.0, 0.3662], ["Ga", 0.6667, 0.3333, 0.3662], ["Ga", 0.8333, 0.6667, 0.3662], ["Ga", 0.8333, 0.1667, 0.3662], ["N", 0.1667, 0.6667, 0.353], ["N", 0.3333, 1.0, 0.353], ["N", 0.1667, 0.1667, 0.353], ["N", 0.3333, 0.5, 0.353], ["N", 0.5, 0.8333, 0.353], ["N", 0.5, 0.3333, 0.353], ["N", 0.6667, 0.6667, 0.353], ["N", 0.8333, 1.0, 0.353], ["N", 0.6667, 0.1667, 0.353], ["N", 0.8333, 0.5, 0.353], ["N", 0.0, 0.8333, 0.353], ["N", 1.0, 0.3333, 0.353], ["H", 0.3333, 1.0, 0.3318], ["H", 0.1667, 0.1667, 0.3318], ["H", 0.3333, 0.5, 0.3318], ["H", 0.5, 0.8333, 0.3318], ["H", 0.6667, 0.6667, 0.3318], ["H", 0.6667, 0.1667, 0.3318], ["H", 0.8333, 0.5, 0.3318], ["H", 0.0, 0.8333, 0.3318], ["H", 1.0, 0.3333, 0.3318], ["Ga", 0.9999, 0.5044, 0.9962], ["Ga", 0.146, 0.8177, 0.0022], ["Ga", 0.0095, 0.9977, 0.9992], ["Ga", 0.1624, 0.3265, 0.0021], ["Ga", 0.3273, 0.6675, 0.0028], ["Ga", 0.3343, 0.1678, 0.9988], ["Ga", 0.4995, 0.5129, 0.996], ["Ga", 0.6716, 0.8379, 0.0002], ["Ga", 0.4961, 0.9965, 0.0002], ["Ga", 0.6694, 0.3342, 0.9981], ["Ga", 0.8554, 0.6746, 0.999], ["Ga", 0.834, 0.1678, 0.9991], ["N", 0.1594, 0.6598, 0.0154], ["N", 0.3256, 0.9945, 0.0118], ["N", 0.1705, 0.1653, 0.0145], ["N", 0.3318, 0.4997, 0.0125], ["N", 0.501, 0.8321, 0.0136], ["N", 0.5024, 0.341, 0.0097], ["N", 0.6745, 0.6681, 0.0102], ["N", 0.8404, 0.004, 0.0117], ["N", 0.663, 0.1642, 0.0125], ["N", 0.8328, 0.4974, 0.0124], ["N", 0.9968, 0.8395, 0.0177], ["N", 0.9987, 0.3347, 0.0129], ["Ga", 0.1643, 0.6648, 0.0547], ["Ga", 0.3317, 0.9993, 0.0531], ["Ga", 0.1667, 0.1653, 0.0541], ["Ga", 0.3336, 0.4995, 0.0536], ["Ga", 0.5006, 0.8337, 0.0541], ["Ga", 0.5009, 0.3351, 0.0523], ["Ga", 0.6686, 0.6664, 0.0524], ["Ga", 0.8356, 0.0012, 0.053], ["Ga", 0.6666, 0.1667, 0.0533], ["Ga", 0.8342, 0.4998, 0.0529], ["Ga", 0.9993, 0.8343, 0.0559], ["Ga", 0.9995, 0.3344, 0.0532], ["N", 0.0, 0.5, 0.0671], ["N", 0.1667, 0.8333, 0.0671], ["N", 0.0, 0.0, 0.0671], ["N", 0.1667, 0.3333, 0.0671], ["N", 0.3333, 0.6667, 0.0671], ["N", 0.3333, 0.1667, 0.0671], ["N", 0.5, 0.5, 0.0671], ["N", 0.6667, 0.8333, 0.0671], ["N", 0.5, 0.0, 0.0671], ["N", 0.6667, 0.3333, 0.0671], ["N", 0.8333, 0.6667, 0.0671], ["N", 0.8333, 0.1667, 0.0671], ["Ga", 0.0, 0.5, 0.1077], ["Ga", 0.1667, 0.8333, 0.1077], ["Ga", 0.0, 0.0, 0.1077], ["Ga", 0.1667, 0.3333, 0.1077], ["Ga", 0.3333, 0.6667, 0.1077], ["Ga", 0.3333, 0.1667, 0.1077], ["Ga", 0.5, 0.5, 0.1077], ["Ga", 0.6667, 0.8333, 0.1077], ["Ga", 0.5, 0.0, 0.1077], ["Ga", 0.6667, 0.3333, 0.1077], ["Ga", 0.8333, 0.6667, 0.1077], ["Ga", 0.8333, 0.1667, 0.1077], ["N", 0.1667, 0.6667, 0.1209], ["N", 0.3333, 1.0, 0.1209], ["N", 0.1667, 0.1667, 0.1209], ["N", 0.3333, 0.5, 0.1209], ["N", 0.5, 0.8333, 0.1209], ["N", 0.5, 0.3333, 0.1209], ["N", 0.6667, 0.6667, 0.1209], ["N", 0.8333, 1.0, 0.1209], ["N", 0.6667, 0.1667, 0.1209], ["N", 0.8333, 0.5, 0.1209], ["N", 0.0, 0.8333, 0.1209], ["N", 1.0, 0.3333, 0.1209], ["Ga", 0.1667, 0.6667, 0.1615], ["Ga", 0.3333, 1.0, 0.1615], ["Ga", 0.1667, 0.1667, 0.1615], ["Ga", 0.3333, 0.5, 0.1615], ["Ga", 0.5, 0.8333, 0.1615], ["Ga", 0.5, 0.3333, 0.1615], ["Ga", 0.6667, 0.6667, 0.1615], ["Ga", 0.8333, 1.0, 0.1615], ["Ga", 0.6667, 0.1667, 0.1615], ["Ga", 0.8333, 0.5, 0.1615], ["Ga", 0.0, 0.8333, 0.1615], ["Ga", 1.0, 0.3333, 0.1615], ["N", 0.0, 0.5, 0.1748], ["N", 0.1667, 0.8333, 0.1748], ["N", 0.0, 0.0, 0.1748], ["N", 0.1667, 0.3333, 0.1748], ["N", 0.3333, 0.6667, 0.1748], ["N", 0.3333, 0.1667, 0.1748], ["N", 0.5, 0.5, 0.1748], ["N", 0.6667, 0.8333, 0.1748], ["N", 0.5, 0.0, 0.1748], ["N", 0.6667, 0.3333, 0.1748], ["N", 0.8333, 0.6667, 0.1748], ["N", 0.8333, 0.1667, 0.1748], ["Ga", 0.0, 0.5, 0.2153], ["Ga", 0.1667, 0.8333, 0.2153], ["Ga", 0.0, 0.0, 0.2153], ["Ga", 0.1667, 0.3333, 0.2153], ["Ga", 0.3333, 0.6667, 0.2153], ["Ga", 0.3333, 0.1667, 0.2153], ["Ga", 0.5, 0.5, 0.2153], ["Ga", 0.6667, 0.8333, 0.2153], ["Ga", 0.5, 0.0, 0.2153], ["Ga", 0.6667, 0.3333, 0.2153], ["Ga", 0.8333, 0.6667, 0.2153], ["Ga", 0.8333, 0.1667, 0.2153], ["N", 0.1667, 0.6667, 0.2286], ["N", 0.3333, 1.0, 0.2286], ["N", 0.1667, 0.1667, 0.2286], ["N", 0.3333, 0.5, 0.2286], ["N", 0.5, 0.8333, 0.2286], ["N", 0.5, 0.3333, 0.2286], ["N", 0.6667, 0.6667, 0.2286], ["N", 0.8333, 1.0, 0.2286], ["N", 0.6667, 0.1667, 0.2286], ["N", 0.8333, 0.5, 0.2286], ["N", 0.0, 0.8333, 0.2286], ["N", 1.0, 0.3333, 0.2286], ["H", 0.3333, 1.0, 0.2497], ["H", 0.1667, 0.1667, 0.2497], ["H", 0.3333, 0.5, 0.2497], ["H", 0.5, 0.8333, 0.2497], ["H", 0.6667, 0.6667, 0.2497], ["H", 0.6667, 0.1667, 0.2497], ["H", 0.8333, 0.5, 0.2497], ["H", 0.0, 0.8333, 0.2497], ["H", 1.0, 0.3333, 0.2497], ["N", 0.9073, 0.5874, 0.7335], ["Si", 0.2646, 0.3584, 0.6437], ["N", 0.8227, 0.469, 0.6871], ["O", 0.4757, 0.5769, 0.9588], ["N", 0.013, 0.3656, 0.7733], ["N", 0.0064, 0.7167, 0.9719], ["O", 0.3658, 0.2819, 0.8852], ["Si", 0.8791, 0.6241, 0.7662], ["Sr", 0.8627, 0.0237, 0.928], ["N", 0.4439, 0.7769, 0.9246], ["Si", 0.9714, 0.8244, 0.8866], ["O", 0.2845, 0.6868, 0.9663], ["Si", 0.7875, 0.9993, 0.7496], ["O", 0.7621, 0.8659, 0.7319], ["Sr", 0.9449, 0.9929, 0.8255], ["O", 0.9545, 0.3666, 0.7189], ["Sr", 0.492, 0.1592, 0.9268], ["N", 0.3395, 0.2155, 0.81], ["Si", 0.1288, 0.9061, 0.7606], ["Si", 0.8061, 0.5957, 0.7053], ["Si", 0.6409, 0.8614, 0.8387], ["O", 0.8108, 0.7368, 0.8762], ["Sr", 0.8567, 0.6414, 0.6463], ["Si", 0.0694, 0.8415, 0.9478], ["N", 0.1994, 0.694, 0.666], ["Si", 0.1899, 0.1333, 0.8873], ["Sr", 0.6158, 0.7284, 0.7809], ["O", 0.8664, 0.0354, 0.6646], ["O", 0.4806, 0.7925, 0.6551], ["N", 0.1456, 0.1856, 0.9163], ["O", 0.5458, 0.1571, 0.8338], ["O", 0.9802, 0.4458, 0.9587], ["Si", 0.6099, 0.4233, 0.7456], ["Sr", 0.0021, 0.0022, 0.6987], ["N", 0.4289, 0.3413, 0.7543], ["O", 0.1327, 0.2691, 0.8108], ["Si", 0.3421, 0.4403, 0.7492], ["O", 0.5187, 0.059, 0.617], ["Si", 0.5518, 0.3951, 0.6414], ["O", 0.9814, 0.7924, 0.9187], ["O", 0.2941, 0.0794, 0.6235], ["O", 0.0168, 0.5287, 0.6217], ["O", 0.8233, 0.3036, 0.9139], ["O", 0.9685, 0.7984, 0.77], ["O", 0.3976, 0.3566, 0.6267], ["O", 0.2735, 0.9633, 0.8333], ["O", 0.1628, 0.1684, 0.854], ["O", 0.2298, 0.8645, 0.9382], ["Sr", 0.3183, 0.6448, 0.8468], ["Si", 0.3528, 0.8274, 0.9478], ["Si", 0.397, 0.4354, 0.8769], ["O", 0.3995, 0.9811, 0.6657], ["Sr", 0.7369, 0.2197, 0.8667], ["O", 0.1825, 0.3564, 0.7349], ["Si", 0.3409, 0.1865, 0.775], ["O", 0.6662, 0.4306, 0.6158], ["Si", 0.554, 0.7265, 0.9425], ["O", 0.4355, 0.5862, 0.735], ["O", 0.645, 0.5317, 0.719], ["O", 0.8676, 0.1445, 0.6177], ["O", 0.6673, 0.8523, 0.9619], ["O", 0.7208, 0.7841, 0.8261], ["O", 0.515, 0.8272, 0.8165], ["O", 0.5942, 0.0305, 0.8981], ["O", 0.5652, 0.534, 0.8785], ["Si", 0.4352, 0.0891, 0.6404], ["O", 0.9319, 0.1351, 0.7354], ["N", 0.1247, 0.805, 0.6186], ["Si", 0.4015, 0.1045, 0.8193], ["O", 0.0745, 0.7944, 0.8666], ["N", 0.5773, 0.7924, 0.8718], ["O", 0.1642, 0.3554, 0.6185], ["O", 0.6573, 0.0269, 0.7483], ["Si", 0.2585, 0.2746, 0.8304], ["O", 0.4972, 0.6395, 0.6098], ["Sr", 0.6704, 0.0982, 0.798], ["O", 0.1506, 0.2813, 0.9648], ["Sr", 0.4728, 0.0414, 0.7303], ["O", 0.3611, 0.4305, 0.8419], ["N", 0.0599, 0.9907, 0.9598], ["O", 0.6614, 0.7306, 0.9182], ["Sr", 0.5954, 0.7129, 0.6969], ["N", 0.0068, 0.9867, 0.6194], ["O", 0.333, 0.19, 0.9594], ["Si", 0.9557, 0.4377, 0.8003], ["O", 0.3419, 0.5222, 0.6553], ["O", 0.4053, 0.8223, 0.705], ["O", 0.7075, 0.5505, 0.7702], ["O", 0.2653, 0.0322, 0.8869], ["O", 0.6935, 0.3222, 0.9594], ["N", 0.1867, 0.073, 0.7599], ["Si", 0.1525, 0.4044, 0.7945], ["O", 0.8364, 0.3284, 0.819], ["Si", 0.0163, 0.2996, 0.7419], ["Si", 0.654, 0.6992, 0.8852], ["Sr", 0.1698, 0.6397, 0.719], ["O", 0.4684, 0.9753, 0.9618], ["O", 0.7307, 0.8658, 0.6201], ["O", 0.8245, 0.1735, 0.9604], ["Sr", 0.9629, 0.3008, 0.6585], ["O", 0.6101, 0.5318, 0.6593], ["O", 0.4271, 0.0974, 0.7829], ["O", 0.0101, 0.9848, 0.8823], ["Si", 0.178, 0.1636, 0.949], ["O", 0.17, 0.257, 0.6673], ["O", 0.7513, 0.0298, 0.8408], ["O", 0.5198, 0.2437, 0.6537], ["O", 0.3065, 0.4793, 0.7808], ["N", 0.3437, 0.8346, 0.8751], ["O", 0.1181, 0.504, 0.8145], ["Si", 0.8264, 0.4087, 0.7198], ["O", 0.21, 0.8415, 0.7459], ["O", 0.3092, 0.5022, 0.8884], ["N", 0.6739, 0.3153, 0.7382], ["O", 0.1124, 0.9316, 0.6664], ["O", 0.845, 0.7385, 0.6904], ["O", 0.292, 0.6753, 0.6165], ["Si", 0.8665, 0.005, 0.6322], ["Si", 0.3654, 0.8214, 0.6732], ["Si", 0.2472, 0.9041, 0.8668], ["O", 0.8173, 0.9887, 0.782], ["Si", 0.1271, 0.9514, 0.6344], ["O", 0.9451, 0.5691, 0.7893], ["Si", 0.4118, 0.656, 0.6352], ["Si", 0.4901, 0.8662, 0.8925], ["Sr", 0.2014, 0.4735, 0.9332], ["Si", 0.832, 0.3165, 0.9471], ["Si", 0.1531, 0.6779, 0.6329]]}, "structure_after_r2scan": {"lattice_angstrom": [[9.567, 5.524, 0.0], [-9.567, 5.524, 0.0], [0.0, 0.0, 48.245]], "sites_fractional": [["Ga", 0.0037, 0.5013, 0.5826], ["Ga", 0.1625, 0.829, 0.5806], ["Ga", 0.9977, 0.9977, 0.5814], ["Ga", 0.164, 0.3334, 0.5816], ["Ga", 0.3339, 0.668, 0.5782], ["Ga", 0.3278, 0.1607, 0.5828], ["Ga", 0.4936, 0.5058, 0.5831], ["Ga", 0.6675, 0.8304, 0.5847], ["Ga", 0.5032, 0.0077, 0.5814], ["Ga", 0.6639, 0.3392, 0.5828], ["Ga", 0.8342, 0.6676, 0.5732], ["Ga", 0.8354, 0.1629, 0.5817], ["N", 0.1648, 0.6653, 0.5669], ["N", 0.3311, 0.9985, 0.5682], ["N", 0.1671, 0.167, 0.5691], ["N", 0.3289, 0.4983, 0.567], ["N", 0.5044, 0.8393, 0.5694], ["N", 0.4928, 0.333, 0.57], ["N", 0.6656, 0.6648, 0.5679], ["N", 0.8322, 0.997, 0.5673], ["N", 0.6724, 0.1755, 0.569], ["N", 0.8361, 0.4996, 0.5685], ["N", 0.0006, 0.8344, 0.5662], ["N", 0.9987, 0.3347, 0.5687], ["Ga", 0.1658, 0.6662, 0.5271], ["Ga", 0.3334, 0.0002, 0.5278], ["Ga", 0.1672, 0.1671, 0.5282], ["Ga", 0.3324, 0.4989, 0.5272], ["Ga", 0.5021, 0.8354, 0.5283], ["Ga", 0.4983, 0.3331, 0.5287], ["Ga", 0.6643, 0.6671, 0.5272], ["Ga", 0.8331, 0.9995, 0.5278], ["Ga", 0.6683, 0.1682, 0.5283], ["Ga", 0.8341, 0.4977, 0.5272], ["Ga", 0.0019, 0.8357, 0.5263], ["Ga", 0.9998, 0.3334, 0.5282], ["N", 0.0, 0.5, 0.5145], ["N", 0.1667, 0.8333, 0.5145], ["N", 0.0, 0.0, 0.5145], ["N", 0.1667, 0.3333, 0.5145], ["N", 0.3333, 0.6667, 0.5145], ["N", 0.3333, 0.1667, 0.5145], ["N", 0.5, 0.5, 0.5145], ["N", 0.6667, 0.8333, 0.5145], ["N", 0.5, 0.0, 0.5145], ["N", 0.6667, 0.3333, 0.5145], ["N", 0.8333, 0.6667, 0.5145], ["N", 0.8333, 0.1667, 0.5145], ["Ga", 0.0, 0.5, 0.4739], ["Ga", 0.1667, 0.8333, 0.4739], ["Ga", 0.0, 0.0, 0.4739], ["Ga", 0.1667, 0.3333, 0.4739], ["Ga", 0.3333, 0.6667, 0.4739], ["Ga", 0.3333, 0.1667, 0.4739], ["Ga", 0.5, 0.5, 0.4739], ["Ga", 0.6667, 0.8333, 0.4739], ["Ga", 0.5, 0.0, 0.4739], ["Ga", 0.6667, 0.3333, 0.4739], ["Ga", 0.8333, 0.6667, 0.4739], ["Ga", 0.8333, 0.1667, 0.4739], ["N", 0.1667, 0.6667, 0.4606], ["N", 0.3333, 1.0, 0.4606], ["N", 0.1667, 0.1667, 0.4606], ["N", 0.3333, 0.5, 0.4606], ["N", 0.5, 0.8333, 0.4606], ["N", 0.5, 0.3333, 0.4606], ["N", 0.6667, 0.6667, 0.4606], ["N", 0.8333, 1.0, 0.4606], ["N", 0.6667, 0.1667, 0.4606], ["N", 0.8333, 0.5, 0.4606], ["N", 0.0, 0.8333, 0.4606], ["N", 1.0, 0.3333, 0.4606], ["Ga", 0.1667, 0.6667, 0.4201], ["Ga", 0.3333, 1.0, 0.4201], ["Ga", 0.1667, 0.1667, 0.4201], ["Ga", 0.3333, 0.5, 0.4201], ["Ga", 0.5, 0.8333, 0.4201], ["Ga", 0.5, 0.3333, 0.4201], ["Ga", 0.6667, 0.6667, 0.4201], ["Ga", 0.8333, 1.0, 0.4201], ["Ga", 0.6667, 0.1667, 0.4201], ["Ga", 0.8333, 0.5, 0.4201], ["Ga", 0.0, 0.8333, 0.4201], ["Ga", 1.0, 0.3333, 0.4201], ["N", 0.0, 0.5, 0.4068], ["N", 0.1667, 0.8333, 0.4068], ["N", 0.0, 0.0, 0.4068], ["N", 0.1667, 0.3333, 0.4068], ["N", 0.3333, 0.6667, 0.4068], ["N", 0.3333, 0.1667, 0.4068], ["N", 0.5, 0.5, 0.4068], ["N", 0.6667, 0.8333, 0.4068], ["N", 0.5, 0.0, 0.4068], ["N", 0.6667, 0.3333, 0.4068], ["N", 0.8333, 0.6667, 0.4068], ["N", 0.8333, 0.1667, 0.4068], ["Ga", 0.0, 0.5, 0.3662], ["Ga", 0.1667, 0.8333, 0.3662], ["Ga", 0.0, 0.0, 0.3662], ["Ga", 0.1667, 0.3333, 0.3662], ["Ga", 0.3333, 0.6667, 0.3662], ["Ga", 0.3333, 0.1667, 0.3662], ["Ga", 0.5, 0.5, 0.3662], ["Ga", 0.6667, 0.8333, 0.3662], ["Ga", 0.5, 0.0, 0.3662], ["Ga", 0.6667, 0.3333, 0.3662], ["Ga", 0.8333, 0.6667, 0.3662], ["Ga", 0.8333, 0.1667, 0.3662], ["N", 0.1667, 0.6667, 0.353], ["N", 0.3333, 1.0, 0.353], ["N", 0.1667, 0.1667, 0.353], ["N", 0.3333, 0.5, 0.353], ["N", 0.5, 0.8333, 0.353], ["N", 0.5, 0.3333, 0.353], ["N", 0.6667, 0.6667, 0.353], ["N", 0.8333, 1.0, 0.353], ["N", 0.6667, 0.1667, 0.353], ["N", 0.8333, 0.5, 0.353], ["N", 0.0, 0.8333, 0.353], ["N", 1.0, 0.3333, 0.353], ["H", 0.3333, 1.0, 0.3318], ["H", 0.1667, 0.1667, 0.3318], ["H", 0.3333, 0.5, 0.3318], ["H", 0.5, 0.8333, 0.3318], ["H", 0.6667, 0.6667, 0.3318], ["H", 0.6667, 0.1667, 0.3318], ["H", 0.8333, 0.5, 0.3318], ["H", 0.0, 0.8333, 0.3318], ["H", 1.0, 0.3333, 0.3318], ["Ga", 0.0007, 0.5032, 0.9973], ["Ga", 0.1472, 0.8181, 0.0023], ["Ga", 0.0101, 0.9971, 0.9996], ["Ga", 0.1629, 0.3259, 0.0023], ["Ga", 0.3281, 0.6667, 0.0031], ["Ga", 0.3343, 0.1673, 0.9989], ["Ga", 0.5006, 0.5125, 0.9965], ["Ga", 0.6723, 0.8372, 0.0006], ["Ga", 0.4966, 0.9955, 0.0004], ["Ga", 0.6709, 0.3327, 0.9976], ["Ga", 0.8562, 0.6745, 0.9991], ["Ga", 0.8349, 0.1663, 0.0004], ["N", 0.1606, 0.6603, 0.0157], ["N", 0.3265, 0.9947, 0.0119], ["N", 0.1712, 0.1648, 0.0147], ["N", 0.3322, 0.4991, 0.0128], ["N", 0.5016, 0.8316, 0.0139], ["N", 0.504, 0.3401, 0.0096], ["N", 0.6755, 0.6679, 0.0107], ["N", 0.8409, 0.0025, 0.0124], ["N", 0.6633, 0.1636, 0.0128], ["N", 0.8326, 0.4964, 0.0125], ["N", 0.9977, 0.839, 0.018], ["N", 0.9998, 0.334, 0.0136], ["Ga", 0.1646, 0.6651, 0.0548], ["Ga", 0.3316, 0.9993, 0.053], ["Ga", 0.1667, 0.1652, 0.0542], ["Ga", 0.3335, 0.4994, 0.0536], ["Ga", 0.5006, 0.8337, 0.0541], ["Ga", 0.5012, 0.335, 0.0521], ["Ga", 0.6688, 0.6664, 0.0524], ["Ga", 0.8356, 0.0008, 0.0532], ["Ga", 0.6663, 0.1668, 0.0533], ["Ga", 0.8337, 0.4996, 0.0529], ["Ga", 0.9993, 0.8343, 0.056], ["Ga", 0.9999, 0.3344, 0.0535], ["N", 0.0, 0.5, 0.0671], ["N", 0.1667, 0.8333, 0.0671], ["N", 0.0, 0.0, 0.0671], ["N", 0.1667, 0.3333, 0.0671], ["N", 0.3333, 0.6667, 0.0671], ["N", 0.3333, 0.1667, 0.0671], ["N", 0.5, 0.5, 0.0671], ["N", 0.6667, 0.8333, 0.0671], ["N", 0.5, 0.0, 0.0671], ["N", 0.6667, 0.3333, 0.0671], ["N", 0.8333, 0.6667, 0.0671], ["N", 0.8333, 0.1667, 0.0671], ["Ga", 0.0, 0.5, 0.1077], ["Ga", 0.1667, 0.8333, 0.1077], ["Ga", 0.0, 0.0, 0.1077], ["Ga", 0.1667, 0.3333, 0.1077], ["Ga", 0.3333, 0.6667, 0.1077], ["Ga", 0.3333, 0.1667, 0.1077], ["Ga", 0.5, 0.5, 0.1077], ["Ga", 0.6667, 0.8333, 0.1077], ["Ga", 0.5, 0.0, 0.1077], ["Ga", 0.6667, 0.3333, 0.1077], ["Ga", 0.8333, 0.6667, 0.1077], ["Ga", 0.8333, 0.1667, 0.1077], ["N", 0.1667, 0.6667, 0.1209], ["N", 0.3333, 1.0, 0.1209], ["N", 0.1667, 0.1667, 0.1209], ["N", 0.3333, 0.5, 0.1209], ["N", 0.5, 0.8333, 0.1209], ["N", 0.5, 0.3333, 0.1209], ["N", 0.6667, 0.6667, 0.1209], ["N", 0.8333, 1.0, 0.1209], ["N", 0.6667, 0.1667, 0.1209], ["N", 0.8333, 0.5, 0.1209], ["N", 0.0, 0.8333, 0.1209], ["N", 1.0, 0.3333, 0.1209], ["Ga", 0.1667, 0.6667, 0.1615], ["Ga", 0.3333, 1.0, 0.1615], ["Ga", 0.1667, 0.1667, 0.1615], ["Ga", 0.3333, 0.5, 0.1615], ["Ga", 0.5, 0.8333, 0.1615], ["Ga", 0.5, 0.3333, 0.1615], ["Ga", 0.6667, 0.6667, 0.1615], ["Ga", 0.8333, 1.0, 0.1615], ["Ga", 0.6667, 0.1667, 0.1615], ["Ga", 0.8333, 0.5, 0.1615], ["Ga", 0.0, 0.8333, 0.1615], ["Ga", 1.0, 0.3333, 0.1615], ["N", 0.0, 0.5, 0.1748], ["N", 0.1667, 0.8333, 0.1748], ["N", 0.0, 0.0, 0.1748], ["N", 0.1667, 0.3333, 0.1748], ["N", 0.3333, 0.6667, 0.1748], ["N", 0.3333, 0.1667, 0.1748], ["N", 0.5, 0.5, 0.1748], ["N", 0.6667, 0.8333, 0.1748], ["N", 0.5, 0.0, 0.1748], ["N", 0.6667, 0.3333, 0.1748], ["N", 0.8333, 0.6667, 0.1748], ["N", 0.8333, 0.1667, 0.1748], ["Ga", 0.0, 0.5, 0.2153], ["Ga", 0.1667, 0.8333, 0.2153], ["Ga", 0.0, 0.0, 0.2153], ["Ga", 0.1667, 0.3333, 0.2153], ["Ga", 0.3333, 0.6667, 0.2153], ["Ga", 0.3333, 0.1667, 0.2153], ["Ga", 0.5, 0.5, 0.2153], ["Ga", 0.6667, 0.8333, 0.2153], ["Ga", 0.5, 0.0, 0.2153], ["Ga", 0.6667, 0.3333, 0.2153], ["Ga", 0.8333, 0.6667, 0.2153], ["Ga", 0.8333, 0.1667, 0.2153], ["N", 0.1667, 0.6667, 0.2286], ["N", 0.3333, 1.0, 0.2286], ["N", 0.1667, 0.1667, 0.2286], ["N", 0.3333, 0.5, 0.2286], ["N", 0.5, 0.8333, 0.2286], ["N", 0.5, 0.3333, 0.2286], ["N", 0.6667, 0.6667, 0.2286], ["N", 0.8333, 1.0, 0.2286], ["N", 0.6667, 0.1667, 0.2286], ["N", 0.8333, 0.5, 0.2286], ["N", 0.0, 0.8333, 0.2286], ["N", 1.0, 0.3333, 0.2286], ["H", 0.3333, 1.0, 0.2497], ["H", 0.1667, 0.1667, 0.2497], ["H", 0.3333, 0.5, 0.2497], ["H", 0.5, 0.8333, 0.2497], ["H", 0.6667, 0.6667, 0.2497], ["H", 0.6667, 0.1667, 0.2497], ["H", 0.8333, 0.5, 0.2497], ["H", 0.0, 0.8333, 0.2497], ["H", 1.0, 0.3333, 0.2497], ["N", 0.9155, 0.5741, 0.7345], ["Si", 0.2674, 0.3585, 0.6441], ["N", 0.8322, 0.4552, 0.6883], ["O", 0.4784, 0.5769, 0.96], ["N", 0.0247, 0.3547, 0.7738], ["N", 0.008, 0.7168, 0.9726], ["O", 0.3652, 0.2794, 0.8867], ["Si", 0.8875, 0.6112, 0.7671], ["Sr", 0.8585, 0.0272, 0.9271], ["N", 0.4477, 0.7751, 0.9253], ["Si", 0.974, 0.8202, 0.8873], ["O", 0.2853, 0.6847, 0.9667], ["Si", 0.7907, 0.9842, 0.75], ["O", 0.7651, 0.8534, 0.7314], ["Sr", 0.9548, 0.9814, 0.8244], ["O", 0.9638, 0.3533, 0.7198], ["Sr", 0.4843, 0.1514, 0.9269], ["N", 0.3603, 0.2165, 0.8123], ["Si", 0.1334, 0.8965, 0.7624], ["Si", 0.8131, 0.5808, 0.7063], ["Si", 0.6507, 0.8556, 0.8397], ["O", 0.8127, 0.7277, 0.8778], ["Sr", 0.8621, 0.6263, 0.6476], ["Si", 0.0713, 0.841, 0.9483], ["N", 0.2016, 0.6901, 0.6663], ["Si", 0.1902, 0.1291, 0.888], ["Sr", 0.6205, 0.7132, 0.7829], ["O", 0.8671, 0.0334, 0.665], ["O", 0.484, 0.7902, 0.6555], ["N", 0.1437, 0.1833, 0.9166], ["O", 0.5566, 0.145, 0.8361], ["O", 0.9815, 0.4437, 0.9604], ["Si", 0.6187, 0.409, 0.7468], ["Sr", 0.9933, 0.9863, 0.6992], ["N", 0.4383, 0.3274, 0.7556], ["O", 0.1433, 0.257, 0.8105], ["Si", 0.3514, 0.4249, 0.7496], ["O", 0.5233, 0.0679, 0.6173], ["Si", 0.5517, 0.3893, 0.6422], ["O", 0.9846, 0.7889, 0.9193], ["O", 0.2932, 0.0772, 0.624], ["O", 0.0205, 0.5278, 0.622], ["O", 0.8522, 0.2954, 0.915], ["O", 0.9729, 0.7843, 0.7715], ["O", 0.3998, 0.3546, 0.6275], ["O", 0.2808, 0.9611, 0.8349], ["O", 0.1678, 0.161, 0.8544], ["O", 0.233, 0.8651, 0.9392], ["Sr", 0.3252, 0.6463, 0.8472], ["Si", 0.3549, 0.8248, 0.948], ["Si", 0.3951, 0.4319, 0.8777], ["O", 0.4, 0.976, 0.6655], ["Sr", 0.7556, 0.2127, 0.8675], ["O", 0.1907, 0.3348, 0.7364], ["Si", 0.3508, 0.1771, 0.7775], ["O", 0.6674, 0.4191, 0.6173], ["Si", 0.5564, 0.7248, 0.9431], ["O", 0.4414, 0.5706, 0.7352], ["O", 0.6528, 0.5171, 0.7202], ["O", 0.8708, 0.1465, 0.6184], ["O", 0.6696, 0.8511, 0.9626], ["O", 0.7277, 0.7742, 0.8278], ["O", 0.5252, 0.8223, 0.8175], ["O", 0.6044, 0.0292, 0.8998], ["O", 0.5626, 0.5311, 0.88], ["Si", 0.4336, 0.0871, 0.641], ["O", 0.9385, 0.1205, 0.7369], ["N", 0.1259, 0.8033, 0.6192], ["Si", 0.4144, 0.0991, 0.8212], ["O", 0.0798, 0.7917, 0.8678], ["N", 0.5844, 0.7919, 0.8729], ["O", 0.1686, 0.3578, 0.619], ["O", 0.664, 0.0163, 0.7492], ["Si", 0.2678, 0.268, 0.8312], ["O", 0.5011, 0.6359, 0.6107], ["Sr", 0.6788, 0.0879, 0.7991], ["O", 0.1504, 0.28, 0.9653], ["Sr", 0.4804, 0.0327, 0.7321], ["O", 0.3608, 0.4254, 0.8429], ["N", 0.061, 0.9895, 0.9606], ["O", 0.6642, 0.7262, 0.9194], ["Sr", 0.5961, 0.6936, 0.6973], ["N", 0.0066, 0.9853, 0.6201], ["O", 0.3321, 0.1888, 0.9598], ["Si", 0.9675, 0.4262, 0.8006], ["O", 0.3467, 0.5217, 0.656], ["O", 0.4062, 0.8169, 0.7053], ["O", 0.7161, 0.536, 0.7714], ["O", 0.2679, 0.0295, 0.8885], ["O", 0.6973, 0.3151, 0.9587], ["N", 0.1895, 0.062, 0.7657], ["Si", 0.165, 0.3939, 0.7946], ["O", 0.8495, 0.3173, 0.8195], ["Si", 0.0259, 0.2855, 0.7426], ["Si", 0.657, 0.6958, 0.8863], ["Sr", 0.1733, 0.635, 0.7193], ["O", 0.4699, 0.9727, 0.9623], ["O", 0.7292, 0.8685, 0.6204], ["O", 0.8283, 0.1691, 0.9622], ["Sr", 0.9673, 0.3009, 0.6596], ["O", 0.615, 0.5251, 0.6605], ["O", 0.4365, 0.0877, 0.785], ["O", 0.0119, 0.9802, 0.8829], ["Si", 0.176, 0.1615, 0.9492], ["O", 0.1724, 0.2588, 0.6678], ["O", 0.7648, 0.0229, 0.8415], ["O", 0.5122, 0.2384, 0.6559], ["O", 0.3194, 0.4689, 0.7812], ["N", 0.3501, 0.8347, 0.8767], ["O", 0.1303, 0.4931, 0.8148], ["Si", 0.835, 0.3943, 0.721], ["O", 0.216, 0.8345, 0.7474], ["O", 0.3076, 0.4999, 0.889], ["N", 0.6856, 0.3029, 0.74], ["O", 0.1157, 0.9312, 0.6669], ["O", 0.8523, 0.7236, 0.6915], ["O", 0.2965, 0.6755, 0.6169], ["Si", 0.8671, 0.0053, 0.6326], ["Si", 0.368, 0.8178, 0.6735], ["Si", 0.2525, 0.9024, 0.8681], ["O", 0.8186, 0.9683, 0.7822], ["Si", 0.1268, 0.9492, 0.6348], ["O", 0.9559, 0.5584, 0.7902], ["Si", 0.4155, 0.6546, 0.6356], ["Si", 0.4975, 0.8656, 0.8934], ["Sr", 0.1931, 0.4671, 0.9327], ["Si", 0.8391, 0.3106, 0.9478], ["Si", 0.1575, 0.6774, 0.6331]]}, "definitions": "The barrier for holes is the channel's valence edge less the insulator's, and that for electrons is the insulator's conduction edge less the channel's. By our own rule, the glass's valence edge passes over one filled level for every 20 anions, which in oxides usually puts it 0.2 to 0.7 eV under the highest, and with nitrogen can put it further. Its conduction edge passes over up to as many empty levels that are spread over fewer than ten atoms.", "run_times": ["r²SCAN and HSE06 on the channel's crystal (4 atoms): 11 s on 16 vCPUs (Intel Xeon).", "melt, quench and vibrations of the glass with PET-MAD, 6 runs (117 atoms): 1,943 to 2,346 s each on 4 vCPUs (AMD EPYC).", "r²SCAN relaxation of the glass in the DFT code, 6 runs (117 atoms): 270 to 652 s each on 16 vCPUs (AMD EPYC, Intel Xeon).", "levels of the glass in the DFT code, once with HSE06 and twice with dielectric-dependent PBE0, 6 runs (117 atoms): 281 to 407 s each on 16 vCPUs (Intel Xeon).", "melt and quench of the insulator on the channel with PET-MAD, 10 runs (296 atoms): 750 to 1,705 s each on 16 vCPUs (AMD EPYC, Intel Xeon).", "r²SCAN relaxation of the stack in the DFT code, 10 runs (386 atoms): 484 to 1,129 s each on 16 vCPUs (Intel Xeon)."]}